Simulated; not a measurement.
{"formula": "Cu2V2O7", "space_group": "C2/c", "property": "refractive index and optical absorption", "method": {"name": "r²SCAN by independent particles, moved to HSE06's gap, without excitons, local fields, phonons or spin–orbit coupling", "program": "dft", "known_error": "We have no test on magnets, and in our tests on 54 other crystals with direct gaps over 1.2 eV, it missed the refractive index measured below the gap by 3% on average."}, "notes": ["The onsets share the error of HSE06's gap. In our tests on nine magnetic oxides of copper, HSE06's gap was always wider than the measured one, by 1.4 eV on average.", "Coordinates of k are in the reciprocal axes of the conventional cell.", "The remaining notes are on the crystal's structure and ground state.", "A crystal with this formula and space group has been made, but this one began from another, predicted structure, and needn't have the same arrangement of atoms.", "r²SCAN can choose the wrong magnetic order, or give one to a crystal that really has none."], "caution": "Some of these results are doubtful; see the notes after them.", "structure": {"cell": {"a": 7.638, "b": 10.344, "c": 6.947, "beta": 104.21}, "sites": [["Cu", "8f", 0.2185, 0.0156, 0.0455], ["V", "8f", 0.2112, 0.2437, 0.7045], ["O", "4e", 0, 0.7113, 0.25], ["O", "8f", 0.1387, 0.1774, 0.1231], ["O", "8f", 0.1872, 0.3509, 0.4875], ["O", "8f", 0.2106, 0.0754, 0.7846]], "relaxed_in": "r²SCAN", "starting_structure": "a calculated one from the Alexandria database"}, "values": {"refractive_index_at_long_wavelengths": 2.34, "electronic_permittivity": 5.48, "refractive_index_at_589_nm": 2.5, "refractive_index_at_589_nm_by_polarisation": {"nearly perpendicular to the bc plane": 2.14, "along b": 2.63, "at 3° from c": 2.69}, "birefringence_at_long_wavelengths": 0.42, "birefringence_at_589_nm": 0.556, "abbe_number": 9.3, "onset_of_direct_absorption_at_1_per_μm_eV": 3.07, "onset_above_band_gap_eV": 0.31, "onset_of_direct_absorption_at_10_per_μm_eV": 3.19, "direct_absorption_at_589_nm_per_μm": 0, "efficiency_of_an_ideal_solar_cell_0.5_μm_thick_by_direct_absorption_percent": 3.3}, "measured": ["Measured: refractive index 2.055 (β, at 589 nm)."], "ground_state": {"method": "r²SCAN", "program": "dft", "energy_above_hull_meV_per_atom": 54, "magnetic_order": "antiferromagnetic"}, "notes_on_the_results": {"notes": ["Every transition is moved up by 2.00 eV, which makes the least direct gap 3.07 eV, as in HSE06. The band gap in HSE06 is 2.77 eV, and without phonons nothing is absorbed between the two.", "The transition across r²SCAN's least direct gap, at the zone-boundary point k = (0, 1, 0.5), is weak: its Kane energy 2|p|²/m is 0.16 eV, as a mean over polarisations. No transition at that point up to 3.0 eV higher has a mean Kane energy of 1 eV.", "Some polarisation reaches 1 per μm at 3.07 eV, and at 3.35 eV all of them do, a spread of 0.28 eV. The first polarisation lies along b and the last perpendicular to the bc plane, 90° apart.", "Up to 10 eV, the mean ε₂, smoothed by 0.1 eV, has peaks of 7.4 at 3.4 eV, 6.6 at 5.2 eV, 5.6 at 6.8 eV and 5.3 at 7.7 eV.", "Sunlight (AM1.5G) offers 3.4 mA/cm² above the band gap of 2.77 eV, of which a film 500 nm thick on a mirror, with no reflection at its front, absorbs 1.5 by direct transitions. With only the radiative loss of a perfect absorber with that gap, a film's efficiency would be 3.3%. That is as uncertain as the absorption near the edge.", "The shift exceeds the gap that it corrects, so the strength of the absorption near the edge is uncertain. Where that absorption is strong, the index is uncertain too, even at long wavelengths. In a magnet one shift for all transitions is crude, and those within an ion's own shell, which colour many such crystals, are missing.", "The remaining notes are on the crystal's structure and ground state.", "The crystal lies 54 meV per atom above another structure of this formula, a measured one (COD 9009357) in space group C2/c too but with its atoms arranged differently.", "Without a U, the gap in r²SCAN of a compound with moments on an open d shell can be several times too narrow."]}, "run_times": {"this_property": ["HSE06 single point with band energies (22 atoms, 24 k-points, bands at 3 k-points, spin-polarised): 72 s on 16 vCPUs (AMD EPYC).", "r²SCAN single point with independent-particle optics (22 atoms, 160 k-points, 80-point k-mesh for the optics, 187 bands, k·p interpolation between the k-points, spin-polarised): 1.9 min on 16 vCPUs (AMD EPYC).", "r²SCAN single point with independent-particle optics (22 atoms, 160 k-points, 1 k-point for the optics, 48 empty bands, spin-polarised): 2.2 min on 16 vCPUs (AMD EPYC).", "Together these used 85 vCPU-minutes."]}}